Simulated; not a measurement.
{"material": "amorphous SiO₂/largely crystalline HfO₂ with an oxide layer of 50% Gd and 50% Yb", "family": "dipole layers between amorphous silica and largely crystalline hafnia", "design": {"dopant": "Gd", "codopant": "Yb", "share": 50}, "added_cations_1e14_per_cm2": {"Gd": 3.63, "Yb": 3.63}, "method": "Learned potentials made this structure. NEP89 quenched the two films, and PET-MAD relaxed them, and then, with every mass set to 25 u, melted the middle of the stack at 5000 K, held it at 3200 K for 4.5 ps, cooled it to 1400 K in 9 ps and then to 100 K, and relaxed it. r²SCAN in VASP at 420 eV (PAW, Γ point, dipole correction) then relaxed it for up to 12 steps, towards 0.12 eV/Å. Atoms tagged 0 stayed where the potentials put them, and those tagged 2 moved as one body. A threshold shift is the vacuum step of a blank, which is the same stack with a layer of HfO₂, less this stack's. The learned potential is poor for open 4f shells, so it melted Y in place of Gd, and only the DFT relaxation tells the two apart. There Gd is trivalent, with its 4f electrons held in the core, so their levels are left out of the gap. The learned potential is poor for open 4f shells, so it melted Lu in place of Yb, and only the DFT relaxation tells the two apart. There Yb is trivalent, with its 4f electrons held in the core, so their levels are left out of the gap. Our DFT code has no PAW file of Eu, Gd or Yb with 4f in the core, so VASP calculated these cells. The undoped ones are our DFT code's.", "check_against_measurements": "This method missed its check: for six elements, differences between mean shifts were 0.32 V off, where 0.25 was allowed and predicting no change gives 0.44. That supports a large change's direction, and not its size. The other quantities are unchecked. Measured with Gd alone, in other stacks: about −0.35 V from a cap of unknown dose, though +0.11 V without the gate's silicon overlayer (Caraveo-Frescas et al., Applied Physics Letters, 2012). No measured shift was compared for Yb.", "limits": "There is no silicon channel, gate metal or fixed charge, and the layer was put at the interface by hand. The potentials have no explicit long-range electrostatics. PET-MAD's energies favour large dipoles more than r²SCAN's do, so it probably exaggerates differences between layers. The slab's free faces can set its gap. The melt's height is fixed by an assumed volume for each oxide, which the added thickness mostly repeats.", "note": "This is one small glass. Its step scatters from glass to glass by 0.6 to 1.2 V, depending on the layer, so only the mean of many is a prediction. A state's shares are of its weight inside VASP's PAW spheres, and another division would give other shares.", "zero_of_the_shifts": "The blank only adds HfO₂ to HfO₂, which should shift nothing, yet its vacuum step lies 0.26 ± 0.05 V from that of the stack with no layer, for an unknown cause. So the zero of these shifts is unsure by about that much, and those from the blank were mostly more negative than the measured ones.", "threshold_shift_of_all_cells_V": {"mean": -0.424, "standard_error": 0.083, "cells": 128, "mean_from_the_stack_with_no_layer": -0.159}, "r2SCAN": {"vacuum_step_hafnia_less_silica_eV": -0.653, "slab_gap_eV": 4.124, "highest_filled_state_shares": {"O": 0.91, "Si": 0.0, "Hf": 0.06, "Yb": 0.0, "Gd": 0.02}, "lowest_empty_state_shares": {"O": 0.3, "Si": 0.07, "Hf": 0.1, "Yb": 0.25, "Gd": 0.29}, "threshold_shift_V": -0.762, "largest_force_left_eV_per_angstrom": 0.228, "dopants": {"Gd": {"effective_coordination_number": 5.13, "oxygen_bond_angstrom": 2.295, "share_of_its_oxygens_on_Si": 0.47, "share_of_its_oxygens_on_Hf": 0.59}, "Yb": {"effective_coordination_number": 4.79, "oxygen_bond_angstrom": 2.161, "share_of_its_oxygens_on_Si": 0.82, "share_of_its_oxygens_on_Hf": 0.29}}, "Si_O_Si_bridges": 39, "oxygens_on_one_Si": 18, "O_O_bonds": 0}, "structure_from_the_learned_potentials": {"cell_angstrom": [10.5, 10.5, 29.0], "elements": "O O O O O Si Si O Si Si Si O Si Si O O O Si O Si Si O O Si Si Si O O O O O Si O O O O O O O O Si O O O Si O O O O O O O O Si O O O Si Si O Si Si Si O Si O Si O O O O O Hf O O O Hf O Hf O O O O O O O Hf O O O Hf Hf O O O O Hf O O O O O O Hf Hf O Hf O Hf O O Hf O O Hf Hf O O Hf O Hf O Hf O Hf O Hf O O Hf O Hf O O Hf O O O O O O O Hf Hf Yb O Gd Gd O Yb O O O Gd O O O Yb O Yb O O Gd O", "tags": "10101100000011110010110100110001001100111010000101011100101101001011011021122222121211221221222121211111111222211122211221121112221212122121121111111111111111111111", "positions_angstrom": [[8.925, 6.974, 11.46], [6.463, 9.793, 5.199], [1.346, 6.408, 12.636], [7.145, 3.904, 5.58], [5.881, 4.688, 14.379], [9.371, 0.858, 8.965], [5.062, 9.721, 6.037], [4.737, 3.018, 6.123], [2.286, 0.317, 6.117], [1.471, 7.931, 7.386], [6.609, 5.971, 8.472], [3.157, 4.156, 7.853], [1.916, 5.689, 14.008], [8.157, 5.639, 11.054], [1.452, 8.219, 9.018], [1.62, 4.125, 14.281], [5.326, 6.929, 8.098], [5.747, 4.28, 6.315], [3.572, 5.984, 13.796], [3.699, 2.698, 7.313], [1.168, 9.613, 9.9], [2.295, 0.223, 9.515], [3.79, 0.089, 5.481], [1.779, 10.237, 15.094], [8.681, 3.822, 6.148], [6.807, 9.943, 8.466], [10.148, 10.152, 9.742], [5.818, 7.268, 14.514], [4.597, 8.189, 5.928], [6.177, 4.528, 7.866], [0.676, 4.201, 8.492], [3.444, 1.431, 9.702], [8.748, 3.639, 7.768], [8.982, 10.395, 5.26], [2.516, 5.48, 10.056], [6.867, 5.916, 10.063], [1.889, 9.407, 6.828], [8.011, 6.479, 7.752], [9.773, 2.234, 9.699], [7.758, 0.691, 8.953], [2.199, 4.196, 9.178], [4.516, 2.015, 8.532], [4.034, 8.032, 18.033], [9.978, 0.842, 7.476], [9.97, 1.032, 5.86], [5.452, 10.163, 7.576], [8.366, 7.775, 5.437], [2.528, 2.77, 10.001], [2.732, 6.909, 7.134], [1.24, 8.89, 11.361], [0.962, 0.732, 5.253], [0.203, 2.775, 16.416], [8.925, 0.819, 14.691], [4.92, 5.93, 14.747], [9.45, 2.54, 5.501], [2.49, 1.681, 6.99], [4.357, 6.017, 16.274], [7.912, 9.303, 5.778], [5.283, 9.868, 11.157], [6.224, 9.381, 9.884], [9.066, 6.73, 6.492], [7.498, 4.666, 14.01], [4.341, 6.862, 6.788], [4.889, 5.607, 5.883], [9.432, 9.817, 14.827], [9.337, 5.275, 5.81], [9.724, 3.726, 9.054], [4.432, 0.729, 10.768], [0.046, 7.358, 6.822], [0.469, 9.684, 14.195], [9.171, 4.687, 10.206], [7.828, 9.237, 7.412], [9.566, 9.469, 22.261], [1.527, 5.98, 20.074], [1.345, 6.593, 15.21], [0.179, 0.72, 21.981], [6.898, 7.719, 23.352], [5.746, 2.469, 23.791], [4.307, 2.468, 22.271], [2.938, 9.461, 23.734], [6.842, 9.49, 19.448], [0.494, 5.97, 23.797], [6.949, 1.02, 17.728], [5.747, 5.973, 23.791], [1.419, 4.366, 18.062], [9.283, 2.46, 20.103], [6.899, 4.22, 23.357], [2.937, 5.964, 23.745], [3.982, 4.109, 18.133], [0.18, 4.218, 21.984], [9.564, 2.47, 22.264], [2.734, 7.856, 19.698], [2.901, 0.718, 21.786], [5.427, 4.218, 21.975], [2.938, 2.46, 23.75], [6.574, 7.507, 17.733], [9.565, 5.97, 22.26], [4.08, 2.482, 20.092], [0.495, 2.467, 23.801], [4.301, 8.612, 11.619], [6.805, 2.416, 19.829], [4.388, 0.573, 18.306], [9.272, 7.468, 18.08], [5.342, 2.479, 18.346], [0.185, 2.555, 18.438], [9.723, 0.707, 18.271], [10.472, 9.28, 18.135], [5.428, 7.716, 21.966], [4.31, 5.966, 22.27], [2.904, 7.706, 21.785], [8.186, 2.473, 23.729], [7.899, 7.669, 19.614], [9.308, 9.342, 19.998], [4.06, 6.04, 19.952], [1.647, 7.715, 23.37], [1.645, 4.214, 23.377], [8.155, 4.219, 21.772], [6.746, 5.99, 19.814], [5.28, 5.863, 18.29], [8.154, 0.724, 21.772], [6.895, 0.72, 23.354], [9.273, 6.0, 20.177], [2.796, 0.776, 19.625], [8.186, 9.47, 23.722], [2.666, 4.202, 19.716], [1.492, 2.54, 20.062], [8.086, 0.764, 19.562], [2.902, 4.207, 21.793], [0.496, 9.467, 23.798], [4.311, 9.466, 22.263], [1.345, 7.495, 18.047], [1.647, 0.716, 23.372], [8.674, 8.664, 13.977], [0.182, 7.72, 21.976], [7.876, 4.194, 19.652], [5.747, 9.469, 23.784], [8.187, 5.973, 23.724], [3.962, 9.438, 20.217], [8.157, 7.717, 21.769], [6.018, 9.745, 15.855], [1.883, 1.308, 14.833], [5.425, 0.72, 21.969], [0.127, 5.886, 18.648], [5.559, 9.523, 17.899], [2.688, 7.217, 11.122], [8.322, 5.804, 14.798], [6.837, 1.478, 15.598], [10.277, 2.661, 14.502], [1.537, 9.613, 19.456], [5.064, 9.128, 13.948], [4.942, 2.339, 16.276], [6.514, 4.245, 18.03], [2.047, 1.618, 17.88], [7.791, 7.572, 15.833], [9.271, 9.273, 16.343], [7.658, 4.827, 12.382], [3.077, 9.297, 14.723], [2.638, 7.74, 16.357], [6.054, 10.249, 12.53], [10.258, 7.894, 12.659], [8.025, 3.206, 14.486], [9.362, 4.264, 18.293], [2.634, 2.956, 16.303], [1.448, 9.653, 16.585]]}, "structure_after_r2SCAN": {"cell_angstrom": [10.5, 10.5, 29.0], "elements": "O O O O O Si Si O Si Si Si O Si Si O O O Si O Si Si O O Si Si Si O O O O O Si O O O O O O O O Si O O O Si O O O O O O O O Si O O O Si Si O Si Si Si O Si O Si O O O O O Hf O O O Hf O Hf O O O O O O O Hf O O O Hf Hf O O O O Hf O O O O O O Hf Hf O Hf O Hf O O Hf O O Hf Hf O O Hf O Hf O Hf O Hf O Hf O O Hf O Hf O O Hf O O O O O O O Hf Hf Yb O Gd Gd O Yb O O O Gd O O O Yb O Yb O O Gd O", "tags": "10101100000011110010110100110001001100111010000101011100101101001011011021122222121211221221222121211111111222211122211221121112221212122121121111111111111111111111", "positions_angstrom": [[8.921, 7.104, 11.224], [6.463, 9.793, 5.199], [1.123, 6.349, 12.318], [7.145, 3.904, 5.58], [5.692, 4.806, 14.018], [9.388, 0.854, 8.975], [5.062, 9.721, 6.037], [4.737, 3.018, 6.123], [2.286, 0.317, 6.117], [1.471, 7.931, 7.386], [6.609, 5.971, 8.472], [3.157, 4.156, 7.853], [1.744, 5.734, 13.693], [8.178, 5.727, 10.977], [1.446, 8.235, 8.997], [1.538, 4.18, 13.99], [5.326, 6.929, 8.098], [5.747, 4.28, 6.315], [3.393, 6.147, 13.381], [3.699, 2.698, 7.313], [1.216, 9.616, 9.895], [2.319, 0.239, 9.486], [3.79, 0.089, 5.481], [1.597, 10.342, 14.794], [8.681, 3.822, 6.148], [6.807, 9.943, 8.466], [10.191, 10.169, 9.761], [5.659, 7.366, 14.217], [4.597, 8.189, 5.928], [6.177, 4.528, 7.866], [0.676, 4.201, 8.492], [3.44, 1.46, 9.701], [8.748, 3.639, 7.768], [8.982, 10.395, 5.26], [2.567, 5.504, 10.027], [6.836, 5.921, 10.054], [1.889, 9.407, 6.828], [8.011, 6.479, 7.752], [9.779, 2.242, 9.706], [7.776, 0.689, 8.944], [2.202, 4.217, 9.172], [4.516, 2.015, 8.532], [3.77, 8.052, 17.694], [9.978, 0.842, 7.476], [9.97, 1.032, 5.86], [5.452, 10.163, 7.576], [8.366, 7.775, 5.437], [2.52, 2.793, 10.001], [2.732, 6.909, 7.134], [1.345, 8.903, 11.345], [0.962, 0.732, 5.253], [-0.006, 2.856, 16.046], [8.742, 0.907, 14.22], [4.739, 6.049, 14.398], [9.45, 2.54, 5.501], [2.49, 1.681, 6.99], [4.098, 6.1, 15.89], [7.912, 9.303, 5.778], [5.311, 9.957, 11.145], [6.239, 9.418, 9.894], [9.066, 6.73, 6.492], [7.347, 4.767, 13.912], [4.341, 6.862, 6.788], [4.889, 5.607, 5.883], [9.242, 9.927, 14.491], [9.337, 5.275, 5.81], [9.725, 3.732, 9.048], [4.437, 0.795, 10.768], [0.046, 7.358, 6.822], [0.293, 9.779, 13.9], [9.167, 4.708, 10.178], [7.828, 9.237, 7.412], [9.382, 9.601, 21.864], [1.328, 6.105, 19.684], [1.13, 6.685, 14.839], [-0.005, 0.851, 21.585], [6.714, 7.85, 22.955], [5.562, 2.601, 23.394], [4.123, 2.599, 21.875], [2.754, 9.592, 23.337], [6.682, 9.648, 19.138], [0.31, 6.101, 23.4], [6.824, 1.256, 17.417], [5.563, 6.104, 23.394], [1.22, 4.492, 17.694], [9.093, 2.61, 19.724], [6.715, 4.352, 22.96], [2.753, 6.096, 23.348], [3.801, 4.236, 17.793], [-0.004, 4.349, 21.588], [9.38, 2.601, 21.867], [2.488, 7.958, 19.34], [2.717, 0.849, 21.39], [5.243, 4.349, 21.579], [2.754, 2.591, 23.353], [6.309, 7.637, 17.544], [9.381, 6.101, 21.863], [3.885, 2.616, 19.725], [0.311, 2.598, 23.404], [4.326, 8.705, 11.586], [6.611, 2.565, 19.515], [4.202, 0.752, 17.964], [9.031, 7.6, 17.698], [5.186, 2.619, 18.003], [-0.012, 2.691, 18.055], [9.566, 0.842, 17.962], [10.27, 9.427, 17.81], [5.244, 7.847, 21.569], [4.126, 6.097, 21.874], [2.72, 7.837, 21.389], [8.002, 2.605, 23.332], [7.696, 7.785, 19.272], [9.135, 9.445, 19.626], [3.863, 6.149, 19.619], [1.463, 7.846, 22.974], [1.461, 4.346, 22.98], [7.97, 4.351, 21.376], [6.554, 6.087, 19.492], [5.083, 5.963, 17.992], [7.97, 0.855, 21.375], [6.711, 0.852, 22.958], [9.085, 6.14, 19.79], [2.591, 0.94, 19.237], [8.002, 9.602, 23.325], [2.465, 4.324, 19.343], [1.297, 2.671, 19.682], [7.897, 0.926, 19.195], [2.718, 4.339, 21.396], [0.312, 9.599, 23.402], [4.127, 9.597, 21.866], [1.099, 7.629, 17.702], [1.463, 0.847, 22.976], [8.53, 8.693, 13.724], [-0.002, 7.852, 21.58], [7.69, 4.317, 19.289], [5.563, 9.601, 23.388], [8.002, 6.105, 23.327], [3.86, 9.514, 19.766], [7.973, 7.849, 21.373], [5.77, 9.762, 15.749], [1.728, 1.397, 14.498], [5.241, 0.851, 21.573], [-0.084, 6.004, 18.263], [5.222, 9.566, 17.789], [2.777, 7.19, 11.173], [8.084, 5.869, 14.813], [6.627, 1.512, 15.259], [10.082, 2.744, 14.105], [1.377, 9.735, 19.112], [4.881, 9.241, 13.821], [4.771, 2.466, 15.946], [6.324, 4.381, 17.694], [1.838, 1.733, 17.521], [7.587, 7.747, 15.673], [9.083, 9.51, 16.045], [7.753, 4.968, 12.34], [2.862, 9.353, 14.438], [2.394, 7.823, 16.037], [6.034, 10.389, 12.532], [10.215, 7.976, 12.496], [7.818, 3.285, 14.347], [9.171, 4.389, 17.927], [2.495, 3.099, 15.946], [1.262, 9.77, 16.284]]}, "run_times": ["melt and quench of 2 cells with the learned potential PET-MAD, 64 runs (164 atoms): 2,868 to 4,470 s each on 4 vCPUs (AMD EPYC, Intel Xeon).", "r²SCAN relaxation in VASP, 128 runs (164 atoms): 917 to 5,126 s each on 16 vCPUs (AMD EPYC, Intel Xeon).", "HSE06 single point in VASP, 4 runs (164 atoms): 1,371 to 2,022 s each on 16 vCPUs (AMD EPYC, Intel Xeon)."]}